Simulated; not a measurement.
{"molecule": "Zr(CH2Ph)Cl3", "what": "The cross section and rate for the ionisation of (benzyl)trichlorozirconium by electrons, with its polarisability, in the gas", "formula": "C7H7Cl3Zr", "ligands": {"CH2Ph": "benzyl"}, "about": "Each species is calculated as one molecule in vacuum, in its lowest form found. Molecules are chosen to fill series, and some have never been made.", "note": "Zr(CH2Ph)Cl3 has 1 further Zr–C contact at a bonding distance (2.49 Å).", "series": ["The ions of M(CH2Ph)Cl3, in the gas", "The ions of ZrCl3X, in the gas"], "method": {"structure": "The lowest form found of the neutral, a singlet, from starts that the learned potential OrbMol-v2 proposed. It was relaxed in ωB97X-D3(BJ), in PySCF.", "cross_section": "The binary-encounter-Bethe (BEB) model of Kim and Rudd (Phys. Rev. A 50, 3954), a formula with no fitted constant, on the binding and kinetic energies of Hartree–Fock orbitals from PySCF 2.15.1. Those are in def2-TZVP. The level with the largest share (96%) of the orbital that ωB97X-D3(BJ)'s ion lacks is moved to ωB97M-V's vertical ionisation energy, as is any that lies above that, and the others keep Hartree–Fock's energies, which are often too deep. The rates depend strongly on those levels, so they're rougher than the peak. It's the total over all the ions that a collision gives, but leaves out excitation followed by autoionisation. Orbitals of like energies are listed together. Atoms beyond Ne have that basis uncontracted, and SBKJC core potentials, after Huo and Kim (Chem. Phys. Lett. 319, 576). Ionisation from those cores is left out.", "on_G₀W₀'s_levels": "The same sum, on ωB97X-D3(BJ)'s orbitals in that basis, with their binding energies from PySCF's G₀W₀ (density-fitted, by analytic continuation), and with no level moved. Each estimates a band of the photoelectron spectrum, without spin–orbit coupling, though beyond about 20 eV a real band often breaks up into satellites. Levels that DFT puts deeper than 40 eV only keep DFT's energies, and are marked so. A level's make-up is Löwdin's, in the free atoms' orbitals.", "dipole_and_polarisability": "ωB97M-V without its VV10 term, in PySCF, with all electrons in x2c-TZVPPall and diffuse functions. The polarisability is the electronic part alone, from the dipole in small static fields."}, "checks_against_measurements": ["On 1 measured peak cross section of a transition metal's compound, BEB on Hartree–Fock's levels is off by 0.30 Å² (2.0%), but that is too few to judge. BEB on G₀W₀'s levels is off by 9.7%.", "The rates, and the cross sections away from the peak, aren't checked.", "On 23 measured first photoelectron bands of transition metals' compounds (mostly closed shells), G₀W₀ is off by a mean of 0.25 eV (2.6%) and at most 0.7 eV, which passes the limit of 5% that was set beforehand. Their deeper levels aren't checked.", "On 16 measured polarisabilities (of hydrides, halides, three metallocenes and OsO4), ωB97M-V is off by a mean of 0.31 Å³ (3.6%), which passes the limit of 6% that was set beforehand, as do its trends. It had no case like this one, so this counts as unchecked."], "vertical_ionisation_energy_eV": {"ωB97M-V": 8.57, "PBE0-D3(BJ)": 8.42, "r²SCAN-D4": 8.31, "B2GP-PLYP-D3(BJ)": 8.56}, "Hartree–Fock_orbitals_[binding_eV,kinetic_eV,electrons]": [[9.0, 31.0, 2, "moved to the ionisation energy"], [10.1, 28.2, 2], [11.4, 28.0, 2], [12.0, 23.2, 2], [12.5, 24.4, 4], [13.0, 22.7, 4], [13.2, 22.1, 2], [13.5, 25.1, 2], [13.9, 26.7, 4], [14.3, 35.3, 4], [15.3, 26.0, 2], [15.4, 30.3, 2], [16.4, 33.1, 2], [16.8, 32.3, 2], [18.2, 35.1, 4], [19.6, 27.4, 2], [22.4, 37.6, 2], [23.4, 38.1, 2], [25.6, 39.5, 2], [28.5, 42.1, 2], [28.7, 16.3, 4], [29.1, 19.5, 2], [29.4, 37.1, 2], [32.4, 38.9, 2], [43.1, 40.4, 6], [70.5, 27.8, 2], [306.6, 435.9, 14]], "BEB_cross_section_Å²": {"10 eV": 0.283, "12 eV": 0.995, "15 eV": 3.74, "20 eV": 9.86, "30 eV": 18.4, "50 eV": 25.6, "70 eV": 27.1, "100 eV": 26.3, "200 eV": 20.7, "500 eV": 12.1, "1000 eV": 7.31}, "its_peak": {"eV": 74, "Å²": 27.1}, "BEB_rate_coefficient_for_Maxwellian_electrons_m³_per_s": {"kT = 2 eV": {"value": 6.7e-16, "with_the_methods'_highest_and_lowest_ionisation_energies": [6.7e-16, 7.3e-16]}, "kT = 3 eV": {"value": 5.4e-15, "with_the_methods'_highest_and_lowest_ionisation_energies": [5.4e-15, 5.6e-15]}, "kT = 5 eV": {"value": 3.5e-14, "with_the_methods'_highest_and_lowest_ionisation_energies": [3.5e-14, 3.6e-14]}, "kT = 10 eV": {"value": 1.9e-13, "with_the_methods'_highest_and_lowest_ionisation_energies": [1.9e-13, 1.9e-13]}}, "on_G₀W₀'s_levels": {"G₀W₀_levels_[binding_eV,kinetic_eV,electrons,make-up]": [[8.6, 32.8, 2, "72% C 2p"], [10.0, 30.0, 2, "84% C 2p"], [10.7, 27.7, 2, "57% Cl 3p, 39% C 2p"], [11.2, 23.8, 2, "91% Cl 3p"], [11.5, 26.9, 2, "60% Cl 3p, 33% C 2p"], [11.7, 23.8, 2, "92% Cl 3p"], [12.0, 24.0, 4, "78% Cl 3p"], [12.2, 22.9, 2, "84% Cl 3p"], [12.3, 25.9, 2, "67% Cl 3p"], [12.7, 35.5, 2, "55% C 2p, 23% H 1s"], [12.8, 28.8, 4, "59% Cl 3p, 22% C 2p"], [13.1, 32.4, 2, "40% C 2p, 37% Cl 3p"], [13.9, 28.2, 2, "81% C 2p"], [14.0, 31.3, 2, "62% C 2p, 31% H 1s"], [14.7, 31.8, 2, "79% C 2p"], [15.2, 33.2, 2, "72% C 2p, 24% H 1s"], [16.2, 35.5, 4, "66% C 2p, 20% H 1s"], [17.7, 28.2, 2, "59% C 2p, 27% H 1s"], [19.6, 37.8, 2, "49% C 2p, 28% C 2s"], [20.4, 38.6, 2, "53% C 2p, 29% C 2s"], [21.9, 40.4, 2, "46% C 2s, 33% C 2p"], [23.6, 16.0, 2, "90% Cl 3s"], [24.1, 16.6, 2, "91% Cl 3s"], [24.3, 42.9, 2, "59% C 2s, 27% C 2p"], [24.6, 25.6, 2, "52% Cl 3s, 24% C 2s"], [24.6, 31.8, 2, "36% C 2s, 35% Cl 3s"], [27.2, 39.4, 2, "72% C 2s"], [37.8, 40.3, 6, "97% Zr 4p"], [62.1, 27.9, 2, "97% Zr 4s", "DFT's"], [280.5, 435.4, 14, "99% C 1s", "DFT's"]], "BEB_cross_section_Å²": {"10 eV": 0.261, "12 eV": 1.25, "15 eV": 5.32, "20 eV": 12.6, "30 eV": 22.4, "50 eV": 30.0, "70 eV": 31.3, "100 eV": 30.1, "200 eV": 23.4, "500 eV": 13.5, "1000 eV": 8.16}, "its_peak": {"eV": 70, "Å²": 31.3}, "BEB_rate_coefficient_for_Maxwellian_electrons_m³_per_s": {"kT = 2 eV": 8.7e-16, "kT = 3 eV": 7e-15, "kT = 5 eV": 4.5e-14, "kT = 10 eV": 2.3e-13}, "agreement": "Its first level, at 8.64 eV, is 1% above ωB97M-V's vertical ionisation energy. Its peak is 16% above that on Hartree–Fock's levels, and its rate at kT = 3 eV is 31% above theirs."}, "in_ωB97M-V": {"dipole_moment_D": 4.02, "mean_polarisability_Å³": 24.2}, "atoms_in_ωB97X-D3(BJ)_Å": "Zr 0.000 0.000 0.000; C -1.119 -1.628 2.269; C -2.229 -1.153 2.967; C -3.454 -0.985 2.319; C -3.566 -1.302 0.963; C -2.463 -1.775 0.255; C -1.215 -1.977 0.898; C 0.000 -2.227 0.108; H -0.161 -1.754 2.785; H -2.131 -0.895 4.025; H -4.317 -0.599 2.866; H -4.519 -1.163 0.446; H -2.557 -2.017 -0.809; H 0.847 -2.643 0.669; H -0.161 -2.729 -0.855; Cl 2.054 0.511 0.970; Cl 0.016 0.341 -2.304; Cl -1.568 1.537 0.883", "run_times": ["ωB97X-D3(BJ) relaxations of a neutral species, with its vibrations, and its single points in four functionals and with spin–orbit coupling, and its ions at that structure, its Hartree–Fock orbitals and its dipole in small fields, in PySCF (18 atoms): 1,210 s on 16 vCPUs (AMD EPYC).", "ωB97X-D3(BJ) single points of a neutral and its cation, with the neutral's Hartree–Fock orbitals and G0W0 levels, in PySCF (18 atoms): 370 s on 16 vCPUs (AMD EPYC)."]}